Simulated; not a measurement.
{"formula": "CsLiZn2Cl6", "space_group": "C2/c", "property": "refractive index and optical absorption", "method": {"name": "r²SCAN+rVV10 by independent particles, moved to HSE06's gap, without excitons, local fields, phonons or spin–orbit coupling", "program": "dft", "known_error": "In our tests on 54 crystals with direct gaps over 1.2 eV, it missed the refractive index measured below the gap by 3% on average, while Abbe numbers were about a quarter too high, and absorption near the edge was often only half the measured."}, "notes": ["The onsets rest on HSE06's gap, which is too narrow in such halides, and leave out excitons, which lower a real edge and so take back part of that error. In our tests on five, that gap lay from 1.5 eV under the measured edge of absorption to 0.3 above it.", "The remaining notes are on the crystal's structure and ground state.", "The gap of a halide in r²SCAN+rVV10 is typically 25 to 35% too narrow, by our tests."], "caution": "The crystal's structure or ground state is in some doubt; see the notes after the results.", "values": {"refractive_index_at_long_wavelengths": 1.68, "electronic_permittivity": 2.84, "refractive_index_at_589_nm": 1.71, "refractive_index_at_589_nm_by_polarisation": {"along b": 1.69, "at 7° from c": 1.71, "nearly perpendicular to the bc plane": 1.72}, "birefringence_at_long_wavelengths": 0.035, "birefringence_at_589_nm": 0.037, "abbe_number": 45, "onset_of_direct_absorption_at_1_per_μm_eV": 5.69, "onset_above_band_gap_eV": 0.08, "onset_of_direct_absorption_at_10_per_μm_eV": 6.49, "direct_absorption_at_589_nm_per_μm": 0, "efficiency_of_an_ideal_solar_cell_0.5_μm_thick_by_direct_absorption_percent": 0.0}, "structure": {"cell": {"a": 13.348, "b": 12.677, "c": 6.439, "beta": 104.36}, "sites": [["Cs", "4e", 0, 0.1228, 0.25], ["Li", "4e", 0, 0.7264, 0.25], ["Zn", "8f", 0.2161, 0.4272, 0.2435], ["Cl", "8f", 0.0665, 0.364, 0.0567], ["Cl", "8f", 0.1293, 0.1317, 0.7934], ["Cl", "8f", 0.222, 0.4033, 0.604]], "relaxed_in": "r²SCAN+rVV10", "starting_structure": "a calculated one from the Alexandria database"}, "ground_state": {"method": "r²SCAN+rVV10", "program": "dft", "energy_above_hull_meV_per_atom": 64, "magnetic_order": "none"}, "notes_on_the_results": {"notes": ["Every transition is moved up by 0.92 eV, which makes the least direct gap 5.61 eV, as in HSE06. That is also its band gap.", "The transition across r²SCAN+rVV10's least direct gap, at Γ, is allowed: its Kane energy 2|p|²/m is 1.50 eV, as a mean over polarisations.", "Some polarisation reaches 1 per μm at 5.62 eV, and at 5.99 eV all of them do, a spread of 0.37 eV. The first polarisation lies at 26° from a and the last at 43° from c, 87° apart.", "Up to 13 eV, the mean ε₂, smoothed by 0.1 eV, has peaks of 1.7 at 7.4 eV and 4.3 at 11.1 eV.", "The remaining notes are on the crystal's structure and ground state.", "The crystal's relaxation moved far from the starting structure."]}, "run_times": {"this_property": ["HSE06 single point with band energies (20 atoms, 12 k-points, bands at 3 k-points): 13 s on 16 vCPUs (AMD EPYC).", "r²SCAN+rVV10 single point with independent-particle optics (20 atoms, 36 k-points, 173 bands, k·p interpolation between the k-points): 22 s on 16 vCPUs (AMD EPYC).", "r²SCAN+rVV10 single point with independent-particle optics (20 atoms, 36 k-points, 1 k-point for the optics, 53 empty bands): 13 s on 16 vCPUs (AMD EPYC).", "Together these used 13 vCPU-minutes."]}}